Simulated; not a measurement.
{"formula": "Zr6IrAs2", "space_group": "P-62m", "property": "optical response and colour of a metal", "method": {"name": "r²SCAN", "program": "dft", "known_error": "In our tests on 21 metals, its reflectance near 633 nm missed the measured one by 4 percentage points in the median, but by 19 to 28 in copper, TiN and AuAl₂, and in an earlier test by 38 in VN."}, "notes": ["The spectrum is that of independent particles, without local fields or spin–orbit coupling. The free electrons' damping isn't calculated, but taken as 0.1 eV. The transitions between bands are smeared by 0.1 eV, and their lifetimes, which would smooth peaks and dips, are left out.", "A reflectance is a flat surface's at normal incidence, and the colour is that of its mirror reflection in daylight. They and ε are means over polarisations. The film is free-standing and has that mean ε, and the sunlight is AM1.5G. The sphere is far smaller than the wavelength, and a value for a range is a mean over photon energy. The dip is the lowest clear local minimum from 390 to 750 nm, and its place is only rough.", "The lowest plasmon is taken as the first energy at which ε₁ rises through zero with an ε₂ under 2, or under 5 if that zero is sharp. The strongest peak of energy loss can lie far higher. Over 8 eV ε₁ often grazes zero, so the plasmon can be many eV wide, and another zero could have counted. Its energy hasn't been tested against measurement."], "structure": {"cell": {"a": 7.584, "c": 3.624}, "sites": [["Zr", "3f", 0.4137, 0, 0], ["Zr", "3g", 0.7435, 0, 0.5], ["Ir", "1a", 0, 0, 0], ["As", "2d", "1/3", "2/3", 0.5]], "relaxed_in": "r²SCAN", "starting_structure": "a calculated one from the Alexandria database"}, "values": {"unscreened_plasma_energy_of_free_electrons_eV": 3.39, "least_unscreened_plasma_energy_over_polarisations_eV": 2.46, "polarisation_of_plasmon_and_onset": "along c", "lowest_plasmon_eV": 18.26, "interband_onset_eV": null, "reflectance_percent": {"450 nm": 53, "550 nm": 55, "633 nm": 57, "650 nm": 59}, "permittivity_at_633_nm": {"ε1": -2.1, "ε2": 22}, "dip_in_reflectance": {"wavelength_nm": 400, "reflectance_percent": 42}, "interband_ε2": {"0.5 eV": 57, "0.75 eV": 48, "1 eV": 32, "1.25 eV": 30, "1.5 eV": 33, "2 eV": 21, "3 eV": 12, "5 eV": 11}, "plasmonic_quality_−ε1/ε2_at_633_nm": 0.1, "colour_CIELAB": {"L*": 79, "a*": 0, "b*": 3, "C*": 3}, "sunlight_absorbed_by_an_opaque_piece_percent": 42, "daylight_through_a_10_nm_film_percent": 22, "width_of_hyperbolic_range_eV": 0.0, "absorption_of_a_small_sphere_in_water_um2_per_um3": {"400 to 700 nm": 15, "700 to 1350 nm": 4.0}, "mean_interband_ε2_from_800_to_2500_nm": 38}, "ground_state": {"method": "r²SCAN", "program": "dft", "energy_above_hull_meV_per_atom": 19, "magnetic_order": "none"}, "notes_on_the_results": {"notes": ["The free electrons' plasma energy is 3.39 eV (2.5 across c and 4.7 along c). The plasmon is given for light polarised along c, where the crystal conducts best. That polarisation's ε₁ first rises through zero at 1.14 eV, but with an ε₂ of 34 that is too damped to count as a plasmon. The lowest zero that is sharp, or has little loss, is the plasmon at 18.26 eV.", "For light polarised along c, the ε₂ of the transitions between bands is already over 1 at 0.3 eV, the lowest energy that is looked at, so no onset is given. A clear window, in which it stays under 1 just above the plasmon, is looked for only where the plasmon lies under 5 eV.", "At 633 nm, depending on the polarisation, it reflects 56% across c and 61% along c, a contrast of 5 points.", "Between 0.5 and 5 eV, a small sphere of it in water absorbs with its most prominent peak at 3.00 eV, where its cross-section for each volume is 27 μm² per μm³ and ε is −1.7 + 9.1i for the polarisation that absorbs most. By 5 eV that cross-section has risen further, to 46. The sphere's plasmon needs ε₁ near −3.5 and a small ε₂.", "From 0.31 eV to 1.14 eV, ε₁ is negative for one polarisation and positive for another, and that is the widest of several such stretches. But to count as hyperbolic it has to be larger in size than ε₂ in both, and no such range is 0.05 eV wide. Within that stretch it comes nearest at 0.68 eV, where ε is 14 + 50i across c and −21 + 52i along c."]}, "run_times": {"this_property": ["r²SCAN single point with independent-particle optics (9 atoms, 432 k-points, 150 bands, k·p interpolation between the k-points): 2.0 min on 4 vCPUs (AMD EPYC)."]}}